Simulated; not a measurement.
{"material": "amorphous Ni₅₅N₂₀Al₁₄B₁₁", "nominal_atomic_percent": {"Al": 14.0, "B": 11.0, "N": 20.0, "Ni": 55.0}, "how_its_cells_were_made": "The learned potential PET-MAD-S 1.6 cooled 6 melts of about 100 atoms (starting temperature 2500 to 2800 K) at 69 to 77 K/ps, with its pressure corrected to DFT's, to 45% of their starting temperature, and then to 300 K in a few ps. VASP, in r²SCAN at one k-point, without spin, then relaxed each glass's atoms and volume at 0 K. Springs keep nitrogen atoms from pairing while a cell is hot, so a real melt might lose that nitrogen as gas. So fast a quench leaves more disorder than a real glass has, and the composition may really crystallise or unmix.", "cell": "Number 3 of 6. One cell's values scatter about the glass's.", "atoms_in_the_cell": {"Al": 14, "B": 11, "N": 19, "Ni": 54}, "structure": {"method": "A learned potential's quench, relaxed in r²SCAN by VASP.", "cubic_cell_side_angstrom": 10.006, "positions_angstrom": {"Al": [[8.11, 5.76, 5.66], [5.75, 5.43, 7.84], [6.78, 8.31, 6.84], [0.76, 0.5, 8.6], [5.44, 2.24, 7.93], [6.22, 3.81, 5.31], [0.25, 7.81, 6.63], [9.33, 5.51, 1.51], [0.61, 8.48, 1.7], [4.06, 8.14, 8.87], [3.7, 1.01, 1.73], [9.74, 2.87, 9.5], [0.66, 4.9, 7.22], [8.33, 6.44, 8.54]], "B": [[6.72, 5.22, 0.53], [0.79, 2.87, 1.53], [1.19, 1.73, 4.67], [0.95, 6.23, 9.73], [7.34, 7.18, 2.21], [8.27, 3.21, 7.24], [2.29, 4.57, 3.84], [7.91, 0.44, 1.14], [3.68, 5.35, 9.44], [6.49, 9.82, 5.01], [3.91, 3.95, 6.34]], "N": [[5.21, 3.84, 6.92], [7.34, 2.33, 8.0], [7.06, 5.22, 9.15], [9.57, 3.64, 1.23], [3.62, 9.99, 6.26], [3.41, 2.32, 8.76], [9.6, 6.51, 9.89], [9.35, 6.22, 6.98], [3.82, 6.99, 5.4], [6.62, 6.47, 6.59], [3.73, 7.31, 2.0], [5.36, 2.55, 4.19], [9.58, 3.49, 7.78], [7.51, 5.89, 1.58], [7.95, 3.84, 5.94], [7.64, 8.21, 8.59], [4.38, 6.3, 8.69], [5.68, 4.28, 0.96], [0.5, 7.48, 4.74]], "Ni": [[9.88, 2.81, 5.83], [2.03, 4.69, 0.19], [6.08, 1.22, 1.01], [1.53, 1.16, 2.68], [5.19, 9.84, 3.27], [2.73, 3.88, 7.99], [8.61, 8.85, 0.1], [4.26, 3.43, 0.05], [1.51, 5.69, 2.31], [0.79, 5.63, 4.6], [5.34, 7.31, 2.77], [4.48, 8.84, 1.04], [0.53, 0.47, 6.2], [6.94, 5.5, 3.42], [2.23, 3.31, 5.52], [8.29, 3.45, 4.01], [2.26, 7.87, 5.19], [6.79, 3.19, 9.77], [0.7, 3.37, 3.57], [9.97, 0.79, 0.91], [2.37, 9.08, 7.41], [8.22, 2.33, 1.8], [2.89, 1.49, 7.15], [2.49, 7.21, 0.67], [2.65, 3.45, 2.14], [8.66, 9.4, 2.68], [4.11, 5.37, 1.58], [9.08, 7.09, 3.62], [5.01, 1.11, 5.45], [5.79, 3.28, 2.5], [4.19, 0.77, 9.45], [8.46, 9.56, 5.25], [6.69, 8.93, 1.66], [0.74, 8.16, 9.11], [2.79, 8.78, 2.8], [8.11, 1.12, 9.25], [2.85, 5.58, 6.0], [5.46, 6.29, 5.06], [9.41, 1.32, 3.9], [2.57, 0.28, 4.83], [4.96, 9.8, 7.44], [7.18, 0.82, 6.76], [7.0, 8.12, 4.1], [6.27, 9.25, 9.31], [0.58, 9.18, 4.04], [3.34, 6.4, 3.68], [2.22, 9.63, 0.36], [4.21, 4.27, 4.13], [2.3, 6.38, 8.27], [2.03, 2.1, 0.06], [8.88, 9.38, 7.71], [4.65, 8.65, 5.29], [6.92, 1.41, 3.83], [3.64, 2.03, 3.77]]}}, "density": {"method": "The volume that VASP's r²SCAN gave after the learned potential's quench.", "known_error": "Against 31 measured amorphous metals it was 3% high on average, and its root-mean-square error in a change was 9%.", "g_per_cm3": 6.52}, "resistivity": {"method": "Calculated by the Kubo–Greenwood formula, in r²SCAN without spin, by our plane-wave PAW DFT code, at 500 eV on a shifted 3×3×3 mesh. The formula's delta function is broadened to a half-width of 0.1 eV at 1/e of its height. The conductivity is averaged over the axes. The structure is VASP's relaxed one, with no thermal motion, so the temperature enters only by the Fermi function. Spin–orbit coupling, localisation beyond the cell, and a real sample's impurities, voids and surfaces are left out.", "known_error": "It narrowly missed our bar on 93 measured amorphous metals with under 40% of Mn, Fe and Co. It was about 10% low on average, and the root-mean-square error of the logarithm was 26% (32% among films), against 53% for one constant. By a split made afterwards, the 71 that are based on transition metals give 21% against 28%, with 83% of clearly different pairs in the right order, where our bar is 85%. All ten that measure over 300 µΩ cm came out at 0.4 to 0.7 of that. Only one of the 93 held nitrogen, and none was a boride or phosphide of an early transition metal.", "at_300_k_microohm_cm": 227.0, "at_other_broadenings_microohm_cm": {"0.05 eV": 246.0, "0.2 eV": 222.0, "0.4 eV": 219.0}, "notes_on_the_results": {"cautions": ["The ten checked alloys that were calculated at over 200 µΩ cm came out at 0.5 to 1.4 of their measured values, and mostly too low."]}}, "density_of_states": {"method": "Our sums over the same levels, in r²SCAN without spin, by our plane-wave PAW DFT code, each broadened by exp(−x²/s²) with s = 0.15 eV, and counting both spins.", "known_error": "It wasn't checked against measurements. A measured Sommerfeld coefficient is larger than the bare one, by the electrons' coupling to vibrations and spins.", "at_the_fermi_level_per_ev_and_atom": 0.54}, "run_times": ["r²SCAN ground state and Kubo–Greenwood sums in our DFT code (98 atoms): 130 s on 16 vCPUs (AMD EPYC)."]}